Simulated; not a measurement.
{"formula": "La2NiBeI", "space_group": "P-6m2", "property": "optical response and colour of a metal", "method": {"name": "r²SCAN+rVV10", "program": "dft", "known_error": "In our tests on 21 metals, its reflectance near 633 nm missed the measured one by 4 percentage points in the median, but by 19 to 28 in copper, TiN and AuAl₂, and in an earlier test by 38 in VN."}, "notes": ["The spectrum is that of independent particles, without local fields or spin–orbit coupling. The free electrons' damping isn't calculated, but taken as 0.1 eV. The transitions between bands are smeared by 0.1 eV, and their lifetimes, which would smooth peaks and dips, are left out.", "A reflectance is a flat surface's at normal incidence, and the colour is that of its mirror reflection in daylight. They and ε are means over polarisations. The film is free-standing and has that mean ε, and the sunlight is AM1.5G. The sphere is far smaller than the wavelength, and a value for a range is a mean over photon energy. The dip is the lowest clear local minimum from 390 to 750 nm, and its place is only rough.", "These are the figures of the magnetic order that is given, and can change much with that order. The plasma energy and colour can be far off if the moments are false. r²SCAN+rVV10 misplaces the f levels of La, so the transitions from or to them are unreliable.", "The lowest plasmon is taken as the first energy at which ε₁ rises through zero with an ε₂ under 2, or under 5 if that zero is sharp. The strongest peak of energy loss can lie far higher."], "caution": "The crystal's structure or ground state is in some doubt; see the notes after the results.", "values": {"unscreened_plasma_energy_of_free_electrons_eV": 2.47, "least_unscreened_plasma_energy_over_polarisations_eV": 0.48, "polarisation_of_plasmon_and_onset": "across c", "lowest_plasmon_eV": 7.73, "interband_onset_eV": null, "reflectance_percent": {"450 nm": 43, "550 nm": 49, "633 nm": 43, "650 nm": 43}, "permittivity_at_633_nm": {"ε1": 2.1, "ε2": 12}, "dip_in_reflectance": {"wavelength_nm": 480, "reflectance_percent": 39}, "interband_ε2": {"0.5 eV": 22, "0.75 eV": 35, "1 eV": 37, "1.25 eV": 24, "1.5 eV": 19, "2 eV": 12, "3 eV": 8.6, "5 eV": 5.1}, "colour_CIELAB": {"L*": 74, "a*": -2, "b*": 4, "C*": 4}, "sunlight_absorbed_by_an_opaque_piece_percent": 48, "daylight_through_a_10_nm_film_percent": 36, "width_of_hyperbolic_range_eV": 0.01, "absorption_of_a_small_sphere_in_water_um2_per_um3": {"400 to 700 nm": 22, "700 to 1350 nm": 6.4}, "mean_interband_ε2_from_800_to_2500_nm": 30}, "structure": {"cell": {"a": 4.087, "c": 8.792}, "sites": [["La", "2g", 0, 0, 0.2068], ["Ni", "1c", "1/3", "2/3", 0], ["Be", "1e", "2/3", "1/3", 0], ["I", "1d", "1/3", "2/3", 0.5]], "relaxed_in": "r²SCAN+rVV10", "starting_structure": "a calculated one, made by putting other elements into a structure from the Materials Project or the Crystallography Open Database and relaxing it with the learned potential PET-OMat"}, "ground_state": {"method": "r²SCAN+rVV10", "program": "dft", "energy_above_hull_meV_per_atom": 0, "magnetic_order": "ferromagnetic", "kind_of_order_is_decided_in_this_method": false}, "notes_on_the_results": {"notes": ["The free electrons' plasma energy is 2.47 eV (3.0 across c and 0.5 along c). The plasmon is given for light polarised across c, where the crystal conducts best. That polarisation's ε₁ first rises through zero at 0.39 eV, but with an ε₂ of 24 that is too damped to count as a plasmon. The lowest zero that is sharp, or has little loss, is the plasmon at 7.73 eV. By axis, the lowest plasmons are: 7.73 eV (a zero at 0.39 eV is too damped) across c and none under 8 eV (a zero at 5.43 eV is too damped) along c.", "Up to 8 eV, the mean ε₂ of the transitions between bands has local peaks of 37 at 0.9 eV, 7.2 at 4.6 eV and 6.3 at 6.1 eV. For light polarised across c, the ε₂ of the transitions between bands is already over 1 at 0.3 eV, the lowest energy that is looked at, so no onset is given. A clear window, in which it stays under 1 just above the plasmon, is looked for only where the plasmon lies under 5 eV.", "At 633 nm, depending on the polarisation, it reflects 46% across c and 39% along c, a contrast of 7 points.", "Between 0.5 and 5 eV, a small sphere of it in water absorbs with its most prominent peak at 3.30 eV, where its cross-section for each volume is 57 μm² per μm³ and ε is −2.2 + 4.4i for the polarisation that absorbs most. The sphere's plasmon needs ε₁ near −3.5 and a small ε₂.", "From 2.71 eV to 3.75 eV, ε₁ is negative for one polarisation and positive for another, and that is the widest of several such stretches. But to count as hyperbolic it has to be larger in size than ε₂ in both, and no such range is 0.05 eV wide. Within that stretch it comes nearest at 3.16 eV, where ε is −3.6 + 5.5i across c and 4.5 + 8.9i along c.", "The remaining notes are on the crystal's structure and ground state.", "The magnetic order is undecided, since a rougher run with opposed spins, which are slight within the atomic spheres, ended near or below parallel spins and wasn't followed up. DFT often gives a metal weak moments that the real one lacks, so this one's may not be real."]}, "run_times": {"this_property": ["r²SCAN+rVV10 single point with independent-particle optics (5 atoms, 864 k-points, 95 bands, k·p interpolation between the k-points, spin-polarised): 87 s on 4 vCPUs (AMD EPYC)."]}}